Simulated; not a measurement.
{"formula": "Na2BaPtH8", "space_group": "P-3m1", "property": "effective masses", "method": {"name": "r²SCAN without spin–orbit coupling or phonons, as the bare bands' conductivity masses, averaged over each edge's carriers at 300 K", "program": "The DFT code and BoltzTraP2 26.3.1", "known_error": "In our tests against HSE06 with spin–orbit coupling, r²SCAN's mean masses were 8% off for the electrons of 12 semiconductors and 13% off for the holes of nine, which were mostly too light."}, "notes": ["A carrier's mass is the harmonic mean over directions.", "The distance to the next band is the least at one k-point, among the states within 0.1 eV of the edge.", "Spin–orbit coupling on its heavy atoms can change the masses markedly.", "The remaining notes are on the crystal's structure and ground state.", "The gap in r²SCAN is typically 20 to 30% too narrow, by our tests."], "values": {"electron_mass_mₑ": 0.5, "electron_masses_by_direction_mₑ": {"in the ab plane": 0.53, "along c": 0.45}, "electron_density_of_states_mass_mₑ": 1.0, "effective_density_of_conduction_states_at_300_K_per_cm3": 2.7e+19, "conduction_bottom_at": "M", "distance_to_the_next_conduction_band_eV": 1.72, "hole_mass_mₑ": 0.75, "hole_masses_by_direction_mₑ": {"in the ab plane": 0.52, "along c": 8.9}, "hole_density_of_states_mass_mₑ": 1.1, "effective_density_of_valence_states_at_300_K_per_cm3": 3e+19, "valence_top_at": "Γ", "distance_to_the_next_valence_band_eV": 2.15}, "structure": {"cell": {"a": 4.943, "c": 7.419}, "sites": [["Na", "2d", "1/3", "2/3", 0.3612], ["Ba", "1a", 0, 0, 0], ["Pt", "1b", 0, 0, 0.5], ["H", "2d", "1/3", "2/3", 0.0689], ["H", "6i", 0.1545, 0.8455, 0.6297]], "relaxed_in": "r²SCAN", "starting_structure": "a calculated one from the Alexandria database"}, "ground_state": {"method": "r²SCAN", "program": "dft", "energy_above_hull_meV_per_atom": 33, "magnetic_order": "none"}, "run_times": {"this_property": ["r²SCAN single point with band energies, 2 runs (12 atoms, 75 k-points): 8 s (bands at 14 k-points) and 17 s (bands at 54 k-points) on 4 vCPUs (Intel Xeon).", "r²SCAN single point with band energies, 4 runs (12 atoms, 75 k-points): from 6 s (bands at 320 k-points) to 14 s (bands at 254 k-points) on 16 vCPUs (Intel Xeon), summing to 37 s.", "BoltzTraP2, band interpolation and Boltzmann transport (12 atoms, 2 bands, 468 irreducible k-points): 16 s on 4 vCPUs (AMD EPYC).", "Together these used 13 vCPU-minutes."]}}